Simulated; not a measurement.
{"formula": "BaSnS3", "space_group": "C2/c", "property": "band gap under pressure", "method": {"name": "r²SCAN+rVV10, from cells of slightly less and more volume with the shape and atoms relaxed, at 0 K", "program": "dft", "known_error": "In our tests of r²SCAN on nine mostly stiff crystals without moments, the gap's dE/d ln V was on average 1.0 eV from the measured one and its dE/dP 7 meV per GPa, though a soft crystal's error per GPa can be many times that."}, "notes": ["The slopes leave out spin–orbit coupling, which can change them.", "The remaining notes are on the crystal's structure and ground state.", "The gap in r²SCAN+rVV10 is typically 20 to 30% too narrow, by our tests."], "caution": "Some of these results are doubtful; see the notes after them.", "values": {"gap_slope_with_pressure_meV_per_GPa": -24.6, "gap_slope_with_log_volume_eV": 1.06, "least_direct_gap_slope_with_log_volume_eV": 0.25, "hydrostatic_bulk_modulus_GPa": 43.1}, "structure": {"cell": {"a": 6.785, "b": 11.913, "c": 6.452, "beta": 100.75}, "sites": [["Ba", "4e", 0, 0.3254, 0.25], ["Sn", "4a", 0, 0, 0], ["S", "4e", 0, 0.8316, 0.25], ["S", "8f", 0.2407, 0.4179, 0.6836]], "relaxed_in": "r²SCAN+rVV10", "starting_structure": "a calculated one from the Open Quantum Materials Database"}, "ground_state": {"method": "r²SCAN+rVV10", "program": "dft", "energy_above_hull_meV_per_atom": 60, "band_gap_eV": 1.2, "band_gap_with_spin_orbit_eV": 1.21, "magnetic_order": "none"}, "notes_on_the_results": {"notes": ["With 2% less and more volume (steps of 0.02 in ln V), and the shape and atoms relaxed, the pressure changes by +0.91 and −0.81 GPa, which is a bulk modulus of 43.1 GPa. Each 1% of volume changes a by 0.45%, b by 0.32% and c by 0.25%, and the angles too.", "The r²SCAN+rVV10 gap changes by −20 meV when squeezed and by +22 meV when stretched, so dE/d ln V is 1.06 eV and dE/dP is −24.6 meV per GPa.", "The least direct gap changes by −4 meV when squeezed and by +6 meV when stretched, so its dE/d ln V is 0.25 eV and its dE/dP is −5.7 meV per GPa.", "In this method a strain lowers the structure's energy, so it is mechanically unstable, and these results are for it with its symmetry kept.", "A slope of under 1 eV in the volume is within the method's error, so even its sign is unsure.", "The remaining notes are on the crystal's structure and ground state.", "The crystal lies 60 meV per atom above another structure of this formula, one from the Materials Project in space group Pnma."]}, "run_times": {"this_property": ["r²SCAN+rVV10 relaxation in a fixed cell, 9 runs (10 atoms, 160 k-points): from 13 s (2 steps) to 24 s (4 steps) on 16 vCPUs (Intel Xeon), summing to 2.8 min.", "r²SCAN+rVV10 single point with band energies, 3 runs (10 atoms, 36 k-points, bands at 45 k-points): 10 to 20 s each on 4 vCPUs, summing to 40 s.", "Together these used 47 vCPU-minutes."]}}